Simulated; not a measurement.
{"formula": "Co8Ge", "space_group": "I4/mmm", "property": "surface energy and work function", "of": {"face": "(1 0 0)", "terminations": ["Co2Ge, with Co at 1.21 Å beneath it as cut", "Co, with 2 Co at 0.08 Å beneath it as cut"]}, "method": {"name": "r²SCAN on a slab", "program": "dft", "known_error": "In our r²SCAN tests on four faces of Fe and Ni, work functions were 0.25 to 1.0 eV too low, and Fe's mean surface energy matched measurement; other magnets' are untested."}, "notes": ["The slab was started in the crystal's magnetic order, and no other was tried at the face.", "The surface stress is rough: in our test on one face of a metal, it went from 0.8 to 1.9 N/m with the mesh and the thickness.", "The moments are sizes, for each element's outermost atoms, however deep those lie. Each is within a sphere whose radius is about 0.4 of its atom's shortest bond, so a change in that bond at the face changes the value by that alone.", "The cut breaks 48.7 Co–Co (2.42 to 2.58 Å) and 18.7 Co–Ge (2.55 Å) bonds per nm², for the two new faces together.", "The slab's two sides differ, so its energy and stress are their means, and any pair of numbers is in the order of the terminations.", "The slab is bare and stoichiometric. A learned potential (PET-OMat) chose its cut and starting positions, from which r²SCAN relaxed it, with its middle held. A reconstruction may have been missed, and no other thickness was tried.", "The remaining notes are on the crystal's structure and ground state.", "r²SCAN puts the magnetic metals Cr, Fe and Co too low in energy beside many of their compounds, so one that has been made can seem unstable, most of all where that element is among its competing phases.", "r²SCAN can give a metal moments that are too large, or that the real one lacks, and can choose the wrong order."], "values": {"mean_surface_energy_J_per_m2": 2.21, "work_function_eV": [4.46, 4.58], "mean_tensile_surface_stress_averaged_over_directions_N_per_m": 2.1, "outer_atoms_move_out_from_slab_middle_A": [{"Co": -0.19, "Ge": -0.01}, {"Co": -0.22}], "moment_within_spheres_of_topmost_atoms_μB": [{"Co": 2.02}, {"Co": 1.87}], "their_moment_within_spheres_in_the_crystal_μB": [{"Co": 1.89}, {"Co": 1.89}]}, "structure": {"cell": {"a": 7.517, "c": 3.553}, "sites": [["Co", "8h", 0.3284, 0.3284, 0], ["Co", "8i", 0.3391, 0, 0], ["Ge", "2a", 0, 0, 0]], "relaxed_in": "r²SCAN", "starting_structure": "a calculated one from the Alexandria database", "slab": {"atoms": 27, "thickness_A": 11.3, "surface_cell": {"a": 3.55, "b": 7.52, "gamma": 90.0}}}, "ground_state": {"method": "r²SCAN", "program": "dft", "energy_above_hull_meV_per_atom": 48, "magnetic_order": "ferromagnetic"}, "notes_on_the_results": {"notes": ["Another cut of this face gives 2.24 J/m²."]}, "run_times": {"this_property": ["The learned potential PET-OMat, first guess at the structure, which DFT may not use (9 atoms): 7 s on 4 vCPUs (Intel Xeon).", "The learned potential PET-OMat, screening and relaxations of candidate slabs, 3 runs (at most 96 atoms): from 39 s (1 face) to 3.1 min (13 faces) on 16 vCPUs, summing to 4.5 min.", "r²SCAN relaxation in a fixed cell (45 atoms, 25 k-points, spin-polarised, cell with vacuum, 5 steps): 6 s on one H100 GPU.", "r²SCAN single point (45 atoms, 64 k-points, spin-polarised, cell with vacuum): 2.9 min on 16 vCPUs (AMD EPYC).", "r²SCAN single point, 2 runs (9 atoms, spin-polarised): 3.1 min (3,328 k-points) and 4.1 min (2,048 k-points) on 4 vCPUs.", "r²SCAN single point (18 atoms, 1,152 k-points, spin-polarised): 11 s on one H100 GPU.", "r²SCAN relaxation in a fixed cell, 3 runs (spin-polarised, cell with vacuum): from 67 s (18 atoms, 121 k-points, 4 steps) to 3.6 min (54 atoms, 30 k-points, 5 steps) on 16 vCPUs (AMD EPYC), summing to 5.9 min.", "r²SCAN single point, 4 runs (spin-polarised): from 82 s (9 atoms, 2,304 k-points) to 3.2 min (54 atoms, 64 k-points, cell with vacuum) on 16 vCPUs (AMD EPYC), summing to 8.3 min.", "Together these used 6.2 vCPU-hours and 17 s of an H100.", "These runs were for 4 cuts of its faces together."]}}